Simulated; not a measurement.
{"material": "amorphous Si₂Y₂O₇ on monolayer WSe₂", "family": "amorphous insulators on monolayer channels", "design": {"channel": "WSe2", "host": "Y", "guest": "Si", "share": 0.5, "nitrogen": 0}, "what": "one periodic stack of amorphous Si₂Y₂O₇ and monolayer WSe₂, with two interfaces", "formula": "W12Y24H8O88Se24Si24", "method": "A stack is periodic, with one perfect trigonal prismatic sheet of 12 formula units between the two faces of a film of the insulator. The film was melted and quenched alone by the learned potential PET-MAD, with every mass set to 25 u, and four hydrogens on each face, which extra anions balance (two H₂O in an oxide). Restraints kept it within 21 Å, the anions apart, and each hydrogen on an anion near its face. That potential, with D3's dispersion, laid the sheet on the film and set the stack's height. Then r²SCAN+rVV10 relaxed its atoms for up to about eight steps at Γ, and r²SCAN at one other k-point lined up the sheet and the film's middle by the potentials at their atoms. The insulator's edges are medians over 6 cells of the glass alone, which PET-MAD quenched and r²SCAN relaxed. They are from PBE0 with 1/ε∞ of exact exchange, in one snapshot of PET-MAD's zero-point and 300 K vibrations. The sheet is cut from the 2H crystal, as r²SCAN+rVV10 relaxes that. Its edges are the free sheet's in HSE06, each moved as spin–orbit coupling moves r²SCAN's. The code is our DFT code, but for the crystal, the spin–orbit shifts and the glass's ε∞, which are VASP's.", "check_against_measurements": {"summary": "This method failed its check, against 20 barriers for holes by photoemission on MoS₂ and WS₂ of one or more layers. A change of insulator was 1.31 eV off (root mean square), where 0.5 was allowed and predicting no change gives 1.28. The values were 1.0 eV off, and the worst, one each of TiO₂ and ZnO, 2.5 eV. Three changes of channel on silica were 0.95 eV off, against 0.57. Six conduction edges by internal photoemission were from 0.4 eV too low to 1.4 eV too high. These figures are from before hydrogen was tethered to the anions in the melt. The channel's gap, which the barrier for electrons subtracts, is unchecked, as are the density, the permittivity and the bonds.", "properties": {}}, "caveats": ["The barriers rest on the dipoles of the film's faces, which the potential and the assumed amount of hydrogen set, and the standard errors leave that out. The potential feels no long-range field, and nothing keeps a film unpolarised. So a stack's barriers are for the film's middle, between faces whose own can differ by 2 eV. An insulator that is grown on a sheet may meet it quite differently, and its screening of the sheet's gap isn't included.", "A stack has a gap if r²SCAN gives it over 0.3 eV at its one k-point. The others are averaged in, and the mean is unsound if they are the majority.", "By our own rule, a cell is partly crystallised if its cations' strongest Bragg peak is over half a perfect crystal's. Glassy ones have 0.15 to 0.4 of it, and some lie between.", "The hybrid's gaps of these glasses can miss those of real films by about 2 eV either way. Silica's is 9.9 eV against a measured 8.9 (Afanas'ev and Stesmans, 2000).", "The quick quench leaves defects in some films, such as molecules of water, or silicon with under four anions."], "against_photoemission": "This very pair wasn't compared. In the check's SiO₂ on multilayer WSe₂, the insulator's conduction edge over the channel's valence edge is 0.41 eV below one group's measured value. This design may miss by another amount.", "this_stack": {"electron_barrier_ev": 1.815, "hole_barrier_ev": 3.716, "r2scan_gap_at_one_k_point_ev": 2.267}, "mean_of_all_stacks": {"electron_barrier_ev": 1.952, "hole_barrier_ev": 3.581, "percent_with_a_gap": 100.0}, "partly_crystallised": false, "strongest_bragg_peak_of_the_cations": 0.185, "closest_pair_across_without_hydrogen": {"atoms": "Se–O", "angstrom": 3.02}, "hydrogens_on_no_anion": 0, "oxygens_with_two_or_more_hydrogens": 1, "silicons_with_under_four_anions": 0, "quench_ps": 13.8, "structure_from_learned_potential": {"lattice_angstrom": [[11.424, 0.0, 0.0], [-5.712, 9.894, 0.0], [0.0, 0.0, 26.589]], "sites_fractional": [["W", 0.144, 0.6526, 0.0659], ["Se", 0.8106, 0.3187, 0.0036], ["Se", 0.8122, 0.3205, 0.128], ["W", 0.3096, 0.9847, 0.0655], ["Se", 0.9781, 0.6528, 0.0031], ["Se", 0.977, 0.6521, 0.1286], ["W", 0.142, 0.1501, 0.0646], ["Se", 0.8113, 0.8191, 0.0036], ["Se", 0.811, 0.8181, 0.129], ["W", 0.3101, 0.4855, 0.0651], ["Se", 0.9756, 0.1513, 0.0027], ["Se", 0.9788, 0.1531, 0.1284], ["W", 0.4754, 0.8171, 0.0669], ["Se", 0.1439, 0.4861, 0.0029], ["Se", 0.1444, 0.4855, 0.128], ["W", 0.4772, 0.3184, 0.0645], ["Se", 0.1438, 0.9839, 0.0024], ["Se", 0.144, 0.9862, 0.1283], ["W", 0.6446, 0.6524, 0.0659], ["Se", 0.3102, 0.3186, 0.0022], ["Se", 0.3085, 0.3163, 0.1258], ["W", 0.8124, 0.9854, 0.0666], ["Se", 0.4779, 0.6527, 0.0035], ["Se", 0.4764, 0.6499, 0.1287], ["W", 0.6443, 0.1528, 0.0665], ["Se", 0.311, 0.8181, 0.0034], ["Se", 0.3098, 0.8193, 0.1291], ["W", 0.8117, 0.4865, 0.0655], ["Se", 0.4785, 0.1512, 0.0028], ["Se", 0.4761, 0.1528, 0.1278], ["W", 0.9778, 0.819, 0.0659], ["Se", 0.6451, 0.4866, 0.0028], ["Se", 0.6431, 0.4839, 0.1272], ["W", 0.9779, 0.3188, 0.0655], ["Se", 0.6435, 0.9833, 0.0059], ["Se", 0.6441, 0.9856, 0.1291], ["O", 0.8222, 0.4381, 0.6969], ["O", 0.6882, 0.1401, 0.7885], ["O", 0.0773, 0.1889, 0.5678], ["O", 0.3275, 0.2748, 0.6226], ["O", 0.885, 0.979, 0.4707], ["Si", 0.1964, 0.2941, 0.6083], ["O", 0.8208, 0.1725, 0.7096], ["O", 0.655, 0.2992, 0.3231], ["O", 0.1515, 0.0637, 0.7251], ["O", 0.414, 0.0672, 0.2836], ["Y", 0.3813, 0.2923, 0.4612], ["Si", 0.7952, 0.0999, 0.7651], ["Si", 0.3078, 0.3159, 0.3283], ["Y", 0.9153, 0.6622, 0.481], ["Si", 0.9788, 0.4541, 0.8401], ["Y", 0.2915, 0.9967, 0.7708], ["O", 0.8446, 0.379, 0.8724], ["Si", 0.1827, 0.9563, 0.5209], ["O", 0.6301, 0.168, 0.2273], ["Y", 0.6342, 0.2419, 0.8467], ["O", 0.7637, 0.9971, 0.2823], ["O", 0.0626, 0.863, 0.8105], ["Y", 0.2738, 0.2936, 0.7305], ["O", 0.4992, 0.2109, 0.498], ["O", 0.9402, 0.1601, 0.7972], ["O", 0.4515, 0.5287, 0.457], ["Y", 0.2394, 0.0393, 0.6484], ["Si", 0.5379, 0.9139, 0.4103], ["Si", 0.9576, 0.4066, 0.4227], ["O", 0.8653, 0.5216, 0.5485], ["Y", 0.2774, 0.9131, 0.4222], ["Y", 0.5838, 0.113, 0.7055], ["Y", 0.9691, 0.8049, 0.3593], ["O", 0.8668, 0.7984, 0.7099], ["O", 0.9201, 0.9669, 0.3598], ["O", 0.0803, 0.393, 0.847], ["O", 0.1593, 0.6794, 0.5791], ["O", 0.219, 0.0471, 0.4698], ["O", 0.4703, 0.3922, 0.3225], ["Y", 0.6197, 0.643, 0.7073], ["Si", 0.8361, 0.4726, 0.7549], ["O", 0.576, 0.2951, 0.5932], ["Y", 0.4611, 0.5996, 0.2755], ["Si", 0.5586, 0.9403, 0.595], ["O", 0.9198, 0.4392, 0.2899], ["O", 0.5497, 0.3867, 0.8532], ["O", 0.1894, 0.765, 0.7639], ["O", 0.0958, 0.4681, 0.3872], ["O", 0.8127, 0.5732, 0.3347], ["Si", 0.5826, 0.2018, 0.5436], ["Si", 0.2833, 0.7452, 0.5384], ["O", 0.4786, 0.4389, 0.7568], ["O", 0.9207, 0.7564, 0.2696], ["Y", 0.7823, 0.5038, 0.6242], ["O", 0.7182, 0.4974, 0.2429], ["O", 0.5377, 0.0593, 0.5705], ["O", 0.169, 0.3034, 0.4768], ["O", 0.7061, 0.7565, 0.5103], ["Si", 0.1291, 0.7026, 0.6373], ["O", 0.2545, 0.0431, 0.5692], ["O", 0.2569, 0.1628, 0.3046], ["Y", 0.4838, 0.6246, 0.5283], ["O", 0.983, 0.699, 0.6442], ["O", 0.9988, 0.0239, 0.2645], ["O", 0.2487, 0.2936, 0.3856], ["O", 0.4053, 0.112, 0.8374], ["Si", 0.117, 0.3237, 0.5293], ["Y", 0.5885, 0.5555, 0.3828], ["O", 0.9696, 0.5097, 0.4648], ["O", 0.43, 0.7996, 0.5687], ["Y", 0.0712, 0.3949, 0.3108], ["O", 0.8339, 0.391, 0.386], ["Si", 0.7545, 0.8347, 0.4554], ["O", 0.0532, 0.6195, 0.8437], ["O", 0.2536, 0.855, 0.5087], ["O", 0.7883, 0.731, 0.4228], ["O", 0.5203, 0.0123, 0.4497], ["O", 0.1365, 0.3768, 0.7503], ["Si", 0.5843, 0.4571, 0.8003], ["Si", 0.882, 0.386, 0.5516], ["O", 0.9117, 0.2524, 0.4353], ["O", 0.1905, 0.2351, 0.8083], ["O", 0.9317, 0.419, 0.7789], ["O", 0.4301, 0.5941, 0.3569], ["O", 0.1381, 0.2977, 0.6615], ["O", 0.0099, 0.9468, 0.6292], ["O", 0.3907, 0.1163, 0.3811], ["O", 0.6709, 0.67, 0.3012], ["O", 0.4533, 0.4269, 0.2211], ["O", 0.6999, 0.1235, 0.9003], ["O", 0.2422, 0.8506, 0.6566], ["O", 0.57, 0.3812, 0.4206], ["O", 0.7411, 0.266, 0.5278], ["Y", 0.606, 0.2111, 0.407], ["Y", 0.8726, 0.9281, 0.5597], ["Si", 0.3138, 0.0636, 0.3263], ["O", 0.9773, 0.1939, 0.3321], ["O", 0.63, 0.8463, 0.43], ["O", 0.4884, 0.4471, 0.5534], ["O", 0.595, 0.0086, 0.3611], ["Si", 0.4895, 0.374, 0.6041], ["Y", 0.9649, 0.9631, 0.7681], ["O", 0.446, 0.9519, 0.7498], ["Si", 0.0594, 0.7215, 0.7985], ["Si", 0.9029, 0.04, 0.3082], ["O", 0.0577, 0.7691, 0.4231], ["O", 0.8846, 0.3725, 0.6127], ["Y", 0.5379, 0.2949, 0.256], ["Si", 0.914, 0.8001, 0.6527], ["O", 0.4539, 0.7727, 0.2572], ["O", 0.6967, 0.9434, 0.5815], ["Y", 0.5649, 0.979, 0.2781], ["O", 0.4083, 0.1452, 0.7043], ["Y", 0.9938, 0.371, 0.687], ["O", 0.2521, 0.3922, 0.2904], ["O", 0.6833, 0.6255, 0.7942], ["O", 0.456, 0.6591, 0.7009], ["Si", 0.0918, 0.2971, 0.8036], ["Y", 0.0193, 0.1529, 0.4154], ["Si", 0.8059, 0.4225, 0.3283], ["O", 0.1384, 0.5936, 0.6725], ["O", 0.3803, 0.7906, 0.4035], ["O", 0.2424, 0.4226, 0.5693], ["O", 0.7783, 0.7165, 0.6192], ["Si", 0.77, 0.6208, 0.2796], ["O", 0.5738, 0.4698, 0.6508], ["O", 0.0042, 0.3659, 0.5313], ["O", 0.6835, 0.3952, 0.7783], ["O", 0.5281, 0.9396, 0.6545], ["O", 0.186, 0.9192, 0.342], ["O", 0.9102, 0.6306, 0.7702], ["O", 0.0192, 0.8526, 0.5271], ["O", 0.2969, 0.6417, 0.5008], ["Y", 0.3529, 0.7674, 0.7079], ["Y", 0.3062, 0.5739, 0.4187], ["O", 0.7624, 0.9458, 0.7605], ["H", 0.0945, 0.0697, 0.2734], ["H", 0.357, 0.3755, 0.216], ["H", 0.7211, 0.2156, 0.2147], ["H", 0.9331, 0.8418, 0.256], ["H", 0.7791, 0.6548, 0.7976], ["H", 0.6726, 0.0644, 0.9296], ["H", 0.3764, 0.1732, 0.85], ["H", 0.7894, 0.2004, 0.9069]]}, "structure_after_r2scan": {"lattice_angstrom": [[11.424, 0.0, 0.0], [-5.712, 9.894, 0.0], [0.0, 0.0, 26.589]], "sites_fractional": [["W", 0.1229, 0.6144, 0.0681], ["Se", 0.7912, 0.2809, 0.0055], ["Se", 0.7925, 0.283, 0.1296], ["W", 0.2894, 0.9472, 0.068], ["Se", 0.9577, 0.615, 0.0045], ["Se", 0.9556, 0.6132, 0.1311], ["W", 0.1217, 0.1126, 0.0672], ["Se", 0.7897, 0.7805, 0.0058], ["Se", 0.7897, 0.7793, 0.1313], ["W", 0.2902, 0.4475, 0.0679], ["Se", 0.9552, 0.1127, 0.0048], ["Se", 0.9575, 0.1144, 0.1312], ["W", 0.4557, 0.7798, 0.0688], ["Se", 0.1241, 0.4483, 0.0051], ["Se", 0.1237, 0.4475, 0.1309], ["W", 0.4563, 0.2809, 0.0671], ["Se", 0.1228, 0.946, 0.0049], ["Se", 0.1228, 0.9473, 0.1308], ["W", 0.6225, 0.613, 0.0682], ["Se", 0.2889, 0.2806, 0.0045], ["Se", 0.288, 0.2782, 0.1295], ["W", 0.7905, 0.9473, 0.0688], ["Se", 0.4566, 0.6143, 0.0054], ["Se", 0.4563, 0.6135, 0.1312], ["W", 0.6234, 0.1147, 0.0685], ["Se", 0.2901, 0.7806, 0.0055], ["Se", 0.2892, 0.7809, 0.1315], ["W", 0.7909, 0.4488, 0.0671], ["Se", 0.4568, 0.1138, 0.0052], ["Se", 0.4562, 0.1152, 0.1306], ["W", 0.9567, 0.7799, 0.0681], ["Se", 0.6233, 0.4481, 0.0043], ["Se", 0.6235, 0.4456, 0.1299], ["W", 0.9582, 0.2806, 0.0677], ["Se", 0.623, 0.9458, 0.0068], ["Se", 0.6231, 0.948, 0.1316], ["O", 0.8274, 0.4507, 0.6951], ["O", 0.6918, 0.1509, 0.7887], ["O", 0.0868, 0.2099, 0.5666], ["O", 0.3335, 0.2875, 0.6209], ["O", 0.893, 0.9885, 0.4711], ["Si", 0.2037, 0.3105, 0.6082], ["O", 0.8248, 0.1846, 0.7096], ["O", 0.655, 0.3049, 0.3228], ["O", 0.1566, 0.0771, 0.725], ["O", 0.4196, 0.0717, 0.282], ["Y", 0.3973, 0.3121, 0.4646], ["Si", 0.8007, 0.1134, 0.7654], ["Si", 0.3201, 0.3282, 0.3291], ["Y", 0.9209, 0.6725, 0.4793], ["Si", 0.9746, 0.4621, 0.8409], ["Y", 0.2921, 0.0017, 0.7679], ["O", 0.8392, 0.3832, 0.8723], ["Si", 0.1899, 0.9688, 0.5198], ["O", 0.6417, 0.1822, 0.2278], ["Y", 0.6326, 0.2536, 0.8457], ["O", 0.7787, 0.0129, 0.2851], ["O", 0.0658, 0.8732, 0.8088], ["Y", 0.2746, 0.3066, 0.731], ["O", 0.5077, 0.2156, 0.497], ["O", 0.9466, 0.1737, 0.7968], ["O", 0.4648, 0.5466, 0.4558], ["Y", 0.2456, 0.0529, 0.6474], ["Si", 0.547, 0.924, 0.4098], ["Si", 0.9664, 0.412, 0.4203], ["O", 0.8725, 0.5329, 0.5473], ["Y", 0.2852, 0.9242, 0.4212], ["Y", 0.5862, 0.1167, 0.7053], ["Y", 0.9769, 0.8123, 0.3584], ["O", 0.8699, 0.8087, 0.708], ["O", 0.9322, 0.9764, 0.3616], ["O", 0.0812, 0.4071, 0.8471], ["O", 0.1696, 0.6977, 0.579], ["O", 0.2244, 0.0605, 0.4689], ["O", 0.4824, 0.4066, 0.3227], ["Y", 0.6217, 0.6504, 0.7035], ["Si", 0.8386, 0.4834, 0.7533], ["O", 0.5835, 0.3066, 0.5908], ["Y", 0.4761, 0.6104, 0.2746], ["Si", 0.565, 0.9483, 0.5956], ["O", 0.9172, 0.432, 0.2852], ["O", 0.5533, 0.4014, 0.8509], ["O", 0.1917, 0.7687, 0.7652], ["O", 0.1051, 0.4819, 0.3848], ["O", 0.8256, 0.5749, 0.3343], ["Si", 0.5928, 0.2103, 0.5428], ["Si", 0.2912, 0.7585, 0.5373], ["O", 0.4838, 0.4501, 0.7531], ["O", 0.9326, 0.7598, 0.2691], ["Y", 0.7885, 0.5157, 0.6223], ["O", 0.7215, 0.503, 0.243], ["O", 0.55, 0.0728, 0.5731], ["O", 0.1904, 0.329, 0.4778], ["O", 0.7118, 0.767, 0.5099], ["Si", 0.1361, 0.7165, 0.6372], ["O", 0.2632, 0.0557, 0.5682], ["O", 0.2716, 0.1765, 0.3043], ["Y", 0.489, 0.6346, 0.5272], ["O", 0.9885, 0.7104, 0.6432], ["O", 0.0107, 0.0319, 0.2665], ["O", 0.2654, 0.3065, 0.387], ["O", 0.404, 0.1274, 0.8319], ["Si", 0.1312, 0.3478, 0.529], ["Y", 0.5985, 0.5672, 0.3829], ["O", 0.9622, 0.5141, 0.4595], ["O", 0.4385, 0.8123, 0.5668], ["Y", 0.0782, 0.4035, 0.3084], ["O", 0.8406, 0.3764, 0.3811], ["Si", 0.7627, 0.845, 0.4548], ["O", 0.0467, 0.6276, 0.8445], ["O", 0.2629, 0.8691, 0.5076], ["O", 0.7976, 0.7408, 0.423], ["O", 0.5332, 0.0228, 0.4501], ["O", 0.1384, 0.3911, 0.75], ["Si", 0.5875, 0.4701, 0.7978], ["Si", 0.8907, 0.3985, 0.5507], ["O", 0.9369, 0.2657, 0.4379], ["O", 0.2001, 0.258, 0.809], ["O", 0.9308, 0.4286, 0.779], ["O", 0.4432, 0.6089, 0.3559], ["O", 0.1437, 0.3086, 0.6616], ["O", 0.0167, 0.9597, 0.6285], ["O", 0.3995, 0.1226, 0.3796], ["O", 0.6871, 0.6796, 0.3031], ["O", 0.4522, 0.4285, 0.2205], ["O", 0.6344, 0.1024, 0.9038], ["O", 0.2458, 0.8631, 0.6592], ["O", 0.5816, 0.3939, 0.4218], ["O", 0.7518, 0.2748, 0.5272], ["Y", 0.6114, 0.2191, 0.4065], ["Y", 0.8774, 0.9374, 0.5585], ["Si", 0.3222, 0.0712, 0.325], ["O", 0.9976, 0.2058, 0.3343], ["O", 0.6387, 0.855, 0.4284], ["O", 0.4834, 0.4429, 0.5465], ["O", 0.6021, 0.019, 0.3607], ["Si", 0.4929, 0.3817, 0.5994], ["Y", 0.9664, 0.9713, 0.7663], ["O", 0.4489, 0.9578, 0.75], ["Si", 0.0601, 0.7297, 0.7984], ["Si", 0.9176, 0.0518, 0.3104], ["O", 0.0666, 0.7805, 0.4228], ["O", 0.892, 0.3836, 0.6117], ["Y", 0.5398, 0.3005, 0.2551], ["Si", 0.9203, 0.8119, 0.6511], ["O", 0.4739, 0.7856, 0.2565], ["O", 0.7036, 0.9518, 0.5831], ["Y", 0.5784, 0.9915, 0.2776], ["O", 0.4137, 0.1511, 0.7023], ["Y", 0.9978, 0.3827, 0.6861], ["O", 0.2633, 0.4046, 0.2921], ["O", 0.6861, 0.6383, 0.7912], ["O", 0.4545, 0.6602, 0.697], ["Si", 0.096, 0.3133, 0.8039], ["Y", 0.0399, 0.1631, 0.4172], ["Si", 0.8096, 0.4205, 0.3259], ["O", 0.1433, 0.6048, 0.6716], ["O", 0.3884, 0.8021, 0.4036], ["O", 0.2532, 0.4439, 0.5715], ["O", 0.7868, 0.7295, 0.6165], ["Si", 0.7815, 0.6259, 0.28], ["O", 0.5785, 0.4867, 0.6436], ["O", 0.0216, 0.3937, 0.5301], ["O", 0.6859, 0.408, 0.7759], ["O", 0.5298, 0.9413, 0.6549], ["O", 0.1927, 0.9282, 0.3409], ["O", 0.9133, 0.6417, 0.7683], ["O", 0.0273, 0.8635, 0.5266], ["O", 0.3017, 0.6523, 0.5], ["Y", 0.3552, 0.772, 0.709], ["Y", 0.3163, 0.5851, 0.4166], ["O", 0.7674, 0.9591, 0.7608], ["H", 0.1069, 0.0793, 0.2743], ["H", 0.3549, 0.3773, 0.219], ["H", 0.7379, 0.2388, 0.2232], ["H", 0.9451, 0.8446, 0.2549], ["H", 0.7816, 0.667, 0.7947], ["H", 0.5769, 0.0199, 0.922], ["H", 0.3677, 0.1818, 0.8452], ["H", 0.7159, 0.1507, 0.9239]]}, "definitions": "The barrier for holes is the channel's valence edge less the insulator's, and that for electrons is the insulator's conduction edge less the channel's. By our own rule, the glass's valence edge passes over one filled level for every 20 anions, which in oxides usually puts it 0.2 to 0.7 eV under the highest, and with nitrogen can put it further. Its conduction edge passes over up to as many empty levels that are spread over fewer than ten atoms.", "run_times": ["r²SCAN and HSE06 on the channel in our DFT code, 2 runs (3 to 12 atoms): 24 to 45 s each on 16 vCPUs (AMD EPYC, Intel Xeon).", "melt, quench and vibrations of the glass with PET-MAD, 6 runs (110 atoms): 1,613 to 2,934 s each on 4 vCPUs (AMD EPYC).", "r²SCAN relaxation of the glass in our DFT code, 6 runs (110 atoms): 93 to 789 s each on 16 vCPUs (AMD EPYC, Intel Xeon).", "levels of the glass in our DFT code, once with HSE06 and twice with dielectric-dependent PBE0, 6 runs (110 atoms): 239 to 396 s each on 16 vCPUs (AMD EPYC, Intel Xeon).", "melt and quench of the film with PET-MAD, 16 runs (144 atoms): 1,553 to 2,821 s each on 4 vCPUs (AMD EPYC).", "relaxation of the sheet on the film with PET-MAD and D3, 16 runs (180 atoms): 412 to 850 s each on 4 vCPUs (AMD EPYC).", "r²SCAN+rVV10 relaxation of the stack in our DFT code, 16 runs (180 atoms): 55 to 160 s each on 16 vCPUs (AMD EPYC, Intel Xeon)."]}